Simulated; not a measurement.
{"formula": "K3UI2Cl6", "space_group": "C2/m", "property": "band gap", "method": {"name": "HSE06, without phonons or spin–orbit coupling", "program": "dft", "known_error": "We have no test on such magnets, and in our tests on four magnetic dioxides of actinides HSE06 missed the measured gap by 0.3 eV on average."}, "notes": ["The least direct gap is taken within one spin.", "HSE06 with spin–orbit coupling isn't set up here for magnets.", "Spin–orbit coupling, which is left out, splits a partly filled f shell, and may change this gap markedly.", "Coordinates of k are in the reciprocal axes of the conventional cell.", "The remaining notes are on the crystal's structure and ground state.", "The ground state's moments on uranium are the spins alone, without the orbital moments that spin–orbit coupling brings. The real moments on uranium, and their order, may be quite different, or they may vanish.", "The ground state's two gaps alone don't show whether spin–orbit coupling has inverted the bands.", "r²SCAN+U can choose the wrong magnetic order, or give one to a crystal that really has none."], "caution": "The crystal's structure or ground state is in some doubt; see the notes after the results.", "structure": {"cell": {"a": 17.1, "b": 9.001, "c": 5.827, "beta": 90.48}, "sites": [["K", "2a", 0, 0, 0], ["K", "4f", 0.25, 0.25, 0.5], ["U", "2d", 0, 0.5, 0.5], ["I", "4i", 0.195, 0, 0.915], ["Cl", "4i", 0.3776, 0, 0.2545], ["Cl", "8j", 0.0646, 0.2965, 0.2627]], "relaxed_in": "r²SCAN+U (U = 1 eV on uranium)", "starting_structure": "a calculated one from the Alexandria database"}, "values": {"band_gap_eV": 1.67, "gap_type": "indirect, but nearly direct", "valence_top_at": "Γ", "conduction_bottom_at": "zone-boundary point k = (1, 0, 0)", "least_direct_gap_eV": 1.68, "least_direct_gap_at": "zone-boundary point k = (1, 0, 0)", "band_gap_with_spin_orbit_eV": null, "sizes_of_the_largest_moments_within_atomic_spheres_μB": {"U": 1.08}}, "ground_state": {"method": "r²SCAN+U", "program": "dft", "energy_above_hull_meV_per_atom": 88, "band_gap_eV": 0.89, "band_gap_with_spin_orbit_eV": 0.55, "magnetic_order": "ferromagnetic", "kind_of_order_is_decided_in_this_method": false}, "notes_on_the_results": {"notes": ["Both edges belong to the majority spin.", "The remaining notes are on the crystal's structure and ground state.", "The magnetic order is undecided, since the lowest states are too close to rank with confidence."]}, "run_times": {"this_property": ["HSE06 single point with band energies (12 atoms, 24 k-points, bands at 3 k-points, spin-polarised): 7.3 min on 16 vCPUs (Intel Xeon).", "HSE06 single point with band energies (12 atoms, 24 k-points, bands at 3 k-points, spin-polarised): 3.5 min on 32 vCPUs (Intel Xeon).", "PBEsol+U single point, 2 runs (12 atoms, 9 k-points, spin-polarised): 37 to 44 s each on 4 vCPUs (Intel Xeon).", "PBEsol+U search for the lowest filling of the orbitals (12 atoms, 9 k-points, spin-polarised, light settings): 95 s on 4 vCPUs (Intel Xeon).", "Together these used 4.0 vCPU-hours."]}}